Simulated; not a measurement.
{"formula": "Ba2Mg(BO3)2", "space_group": "R-3m", "property": "point defect", "of": {"defect": "K on Ba's site"}, "method": {"name": "HSE06 supercell at one k-point, with the atoms held where r²SCAN left them after a search in PBEsol, and corrected for its size", "program": "VASP 6.6.1, with our DFT code for the band gap and the permittivities, and pydefect 0.10.1 for the correction", "known_error": "Only two deep acceptors' levels were checked, which were 0.06 and 0.13 eV deeper than measured; it binds localised holes less deeply than our study in r²SCAN, by up to 2 eV in the widest gaps."}, "notes": ["Charges from +1 to −1 were calculated, in a supercell of 66 atoms whose images lie 9.9 Å apart. There, at one mean-value k-point, away from Γ, VASP relaxed eight defect structures with PBEsol, and then, with r²SCAN, the best at each charge that the defect held. A relaxation stops, often at its first step in the second functional, once it is predicted to gain under 4 meV more in the first or 8 meV in the second, and that gain is counted. One that runs out of steps may have up to 50 meV left. The size correction (after Kumagai and Oba) uses a static permittivity of 10.7 to 12.5 by axis.", "Only the nearest neighbours are listed, so longer bonds may be left out.", "The remaining notes are on the crystal's structure and ground state.", "The gap in r²SCAN is typically 20 to 30% too narrow, by our tests."], "caution": "Some of these results are doubtful; see the notes after them.", "structure": {"cell": {"a": 5.352, "c": 16.563}, "sites": [["Ba", "6c", 0, 0, 0.2238], ["Mg", "3a", 0, 0, 0], ["B", "6c", 0, 0, 0.4101], ["O", "18h", 0.1495, 0.8505, 0.5908]], "relaxed_in": "r²SCAN", "starting_structure": "a measured one from the Crystallography Open Database"}, "values": {"host_band_gap_eV": 6.61, "stable_charges": [0, -1], "further_charges_may_be_stable": true, "transition_levels": [{"charges": "0/-1", "above_valence_band_eV": null, "below_conduction_band_eV": null}]}, "ground_state": {"method": "r²SCAN", "program": "our DFT code", "energy_above_hull_meV_per_atom": 0, "magnetic_order": "none"}, "notes_on_the_results": {"notes": ["VASP then ran HSE06 on two of the defect's structures and on the perfect cell, with the atoms held. Those are the states that were stable in r²SCAN or might become so, and the hybrid hasn't tested any other charge. The valence-band top is the perfect cell's highest level, moved by r²SCAN's step from its k-point to the true top, and the gap of 6.6 eV is HSE06's by our DFT code.", "As the Fermi level rises through the gap, the defect's charge goes from 0 to −1. (0/−1) isn't settled: at a charge of 0, the study in r²SCAN, with self-interaction taken out, traps its hole, and the hybrid binds it less than that study does, and by under 0.6 eV if at all, on a structure from that study. It isn't known whether the defect can turn positive.", "Counting from the valence-band top, the study from r²SCAN's energies, in the same gap, has (0/−1) at 0.93 eV. That study's energy at a charge of 0 isn't plain r²SCAN's, whose self-interaction tends to spread a carrier. The trapped hole's energy is taken from its orbital, as calculated in the same structure without that carrier.", "At a charge of −1, it has 12 O at 2.74 to 3.32 Å and 4 B at 2.98 to 3.13 Å, where Ba had 12 O at 2.74 to 3.37 Å and 4 B at 3.08 to 3.14 Å.", "With self-interaction taken out, the study in r²SCAN traps a hole 0.93 eV from the valence-band top, at a charge of 0. Methods can differ by half an eV or more on such a carrier, even on one structure.", "These further numbers aren't settled. A state at a charge of 0 isn't counted, since a carrier is bound less than in r²SCAN with its self-interaction taken out. If it is counted, then by HSE06's own states, at 0 and −1, (0/−1) lies 0.26 eV above the valence-band top.", "No starting structure put a second hole into the first one's distortion, so a state with two may lie lower than any here, which would deepen its level or add one.", "HSE06 often makes so wide a gap too narrow, by a few tenths of an eV or, in the widest, by over 2 eV, so levels may lie further from one edge or both than is given, and one just inside the true gap may be missed."]}, "run_times": {"this_property": ["Our DFT code, r²SCAN single point (11 atoms, 108 k-points): 3 s on 4 vCPUs (AMD EPYC 9R45).", "Our DFT code, HSE06 single point with band energies (11 atoms, 50 k-points, bands at 1 k-point): 16 s on 16 vCPUs (AMD EPYC).", "Our DFT code, r²SCAN single point with band energies (11 atoms, 196 k-points, bands at 4 k-points): 7 s on 4 vCPUs (AMD EPYC).", "Our DFT code, r²SCAN DFPT Γ-point phonons, permittivity and Born charges with their ground state (11 atoms, 108 k-points, further k-points of its own for the field's response): 48 s on 4 vCPUs (Intel Xeon 6975P-C).", "pydefect, finite-size charge corrections, 18 runs: 2 to 4 s each on 4 vCPUs, summing to 49 s.", "Its runs, timed or not, include those on the perfect crystal, and the semilocal search for the defect's structures."]}}